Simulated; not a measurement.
{"title": "an adsorbed IrCl₃ taking Cl from the terrace, and leaving as IrCl₄, on Ir(111) with 4 Cl on the cell's terrace", "sort": "a metal adatom's uptake of a ligand, and its desorption", "process": "chemical etching, by neutral molecules or atoms in a vacuum, with no ions, light or solvent", "equation": "*IrCl₃ + *Cl → IrCl₄(g)", "notation": "A star marks an atom or group that is bound to the metal, and (g) one molecule in the gas. The adatom is written with every ligand that touches it, whether or not that also touches the terrace.", "surface": "Ir(111), with one Ir adatom as *IrCl₃, and 4 further Cl on the terrace in each cell (3.9 per nm²). A learned potential relaxed 240 arrangements, and DFT 3 of the lowest that have just those ligands on the adatom, a further Cl near it and a whole terrace. The lowest that kept those ligands and the terrace in DFT is used, and another form may be lower.", "series": [{"series": "A metal's adatom takes a ligand from the terrace and desorbs (the element that it takes: Cl; the atoms of that element that it already has: 3; its other ligands, which are O atoms: 0; the atoms of that element on the cell's terrace: 4)", "what_changes": "the metal and its face", "here": "Ir on Ir(111)"}, {"series": "A metal's adatom takes a ligand from the terrace and desorbs (the metal and its face: Ir on Ir(111); the atoms of that element that it already has: 3; its other ligands, which are O atoms: 0; the atoms of that element on the cell's terrace: 4)", "what_changes": "the element that it takes", "here": "Cl"}, {"series": "A metal's adatom takes a ligand from the terrace and desorbs (the metal and its face: Ir on Ir(111); the element that it takes: Cl; its other ligands, which are O atoms: 0; the atoms of that element on the cell's terrace: 4)", "what_changes": "the atoms of that element that it already has", "here": 3}, {"series": "A metal's adatom takes a ligand from the terrace and desorbs (the metal and its face: Ir on Ir(111); the element that it takes: Cl; the atoms of that element that it already has: 3; its other ligands, which are O atoms: 0)", "what_changes": "the atoms of that element on the cell's terrace", "here": 4}], "method": {"slab": "The slab was cut from the bulk crystal, with 4 atomic layers. The lowest 2 are held at the bulk's places. For this record DFT relaxed all but the 32 held atoms of the slab's 72 (Ir₆₅Cl₇), in a periodic cell of 10.84 by 10.84 Å at 120° (1.02 nm²) that is 25 Å high.", "dft": "Plane-wave PAW DFT, with a cutoff of 570 eV (around which the plane waves fade out), a 3×3 mesh of k-points shifted from Γ by 0.5 and 0.5 of a step, Gaussian smearing of 0.2 eV and a dipole correction. Each gas is one molecule in a box, at the same cutoff. Structures were converged on r²SCAN+rVV10's own forces, to 0.03 eV/Å unless a doubt says otherwise, by our optimiser, in which a learned potential only chooses the next point. Each energy is then a single point with a search for lower electronic states, magnetic ones included. The values in rev-vdW-DF2 and RPBE are such single points on r²SCAN+rVV10's structures, and not those methods' own minima or saddles. RPBE has no dispersion term, so can put a state that dispersion binds, as it does a large adsorbed molecule, far too high.", "search": "Paths were searched with the potential PET-MAD (PET-MAD-S 1.6, learned from r²SCAN without spin), with D3(BJ) added. From 4 choices of reacting atoms it relaxed 395 poses with the bonds half made, tried to climb from 22 of them to saddles, and drove the bonds from 40 other starts, and found 41 paths, repeats included. The choices were of these sorts: with Cl pulled along the terrace; with Cl pulled off the terrace. 4 of the lowest paths were then tried in DFT. The record gives the lowest, preferring those without side reactions. Each saddle has a negative curvature in DFT, and was followed down on both sides. A lower path, or another reaction altogether, may exist. Beside those counts, a second search from 47 new starts, with another learned potential, offered DFT one further path. The path that is given came from it. A further search with the first potential set a terrace's Cl down all around the group, and pulled it in from 8 places where it came to rest. That gave no path, or none that looked clearly better, for DFT to follow. Lastly, a learned potential tried 255 hops, turns and uptakes, in search of a lower route, with any minima that the terrace's symmetry or an exchange of like atoms relates taken as one. That gave none.", "zero_point_terms": "They are harmonic, from the vibrations of 9 atoms at and around the reacting bonds, with all the others held.", "warnings": "The optimiser's points go through the program's interface for dynamics, which can warn of a trajectory's energy whenever the search jumps to an unrelated structure. A real change of electronic state at a given structure shows against its single point, and is then listed as a doubt."}, "known_errors": ["This sort of step hasn't been checked against measurements. In a related check of 14 measured bonds of H, O, Cl and I atoms to metals, r²SCAN+rVV10 overbound by a mean 12% (28% in the four with a halogen), where RPBE erred by 5%.", "In 25 such steps whose site and path were searched again, from other seeds and harder, the barrier moved by a mean 0.09 eV (16%). It fell by 0.1 to 0.2 eV in four, and rose by 0.1 to 0.5 eV in six. ", "Energies are electronic ones, extrapolated to no smearing, with no zero-point, thermal or entropy terms and no spin–orbit coupling. They hold for this slab and coverage, and the slab's size wasn't varied for this case.", "The adatom stands for one that a step edge, an ion or earlier etching has supplied, and the cost of making it isn't included. Real metals often etch through a thicker reacted layer, or as dimers and trimers, which weren't calculated.", "In tests on other adsorbates, a slab of six planes bound them more strongly than this one, by a mean 0.11 eV in r²SCAN+rVV10 (5% for CO)."], "doubts": ["The leaving molecule has an open shell, for which semilocal DFT without spin–orbit coupling is less sure. That bears only on the energies to the gas."], "reacting_bonds": {"mechanism_searched": "The adatom binds one more Cl, which may also stay bound to the terrace. The path ends at the adsorbed IrCl₄, if that has a minimum, and the desorption is then given only as an energy.", "bonds_to_form": ["Ir65–Cl70"], "bonds_free_to_break_or_stay": ["Ir60–Cl70"]}, "outcome": "One saddle was found on the path. The step's largest rise is from the surface before the step to the products apart. At the path's end the new ligand is on 1 terrace atom.", "values": [{"quantity": "barrier", "definition": "The energy of the saddle less that of the surface before the step. The path itself starts 0.05 eV above the latter, and no barrier between those two was calculated.", "eV": {"r²SCAN+rVV10": 0.43, "rev-vdW-DF2": 0.4, "RPBE": 0.49}, "agreement": "The slab's 2 methods with dispersion span 0.03 eV, or 7% of r²SCAN+rVV10's value.", "zero_point_term_to_add_eV": {"r²SCAN+rVV10": 0.0}}, {"quantity": "reverse barrier", "definition": "The energy of the saddle less that of the path's end.", "eV": {"r²SCAN+rVV10": 0.11, "rev-vdW-DF2": 0.09, "RPBE": 0.06}, "agreement": "The slab's 2 methods with dispersion span 0.02 eV, or 18% of r²SCAN+rVV10's value.", "zero_point_term_to_add_eV": {"r²SCAN+rVV10": -0.02}}, {"quantity": "largest rise", "definition": "Each method's own largest rise from one state to a later one, between the reactants and the products, among the states that it calculated. In r²SCAN+rVV10 it's from the surface before the step to the products apart.", "eV": {"r²SCAN+rVV10": 4.89, "rev-vdW-DF2": 4.48, "RPBE": 2.39}, "agreement": "The slab's 2 methods with dispersion span 0.41 eV, or 8% of r²SCAN+rVV10's value.", "zero_point_term_to_add_eV": {"r²SCAN+rVV10": -0.02}}, {"quantity": "reaction energy", "definition": "The energy of the products apart less that of the surface before the step. It's negative where the step releases energy. The surface after is the lowest of 3 relaxed forms.", "eV": {"r²SCAN+rVV10": 4.89, "rev-vdW-DF2": 4.48, "RPBE": 2.39}, "agreement": "The slab's 2 methods with dispersion agree on the sign, and span 0.41 eV, or 8% of r²SCAN+rVV10's value. RPBE, without dispersion, has the same sign as r²SCAN+rVV10.", "zero_point_term_to_add_eV": {"r²SCAN+rVV10": -0.02}}, {"quantity": "reaction energy before anything leaves", "definition": "The energy of the path's end less that of the surface before the step. The path's end may not be the adsorbed product's lowest form.", "eV": {"r²SCAN+rVV10": 0.32, "rev-vdW-DF2": 0.31, "RPBE": 0.44}, "agreement": "The slab's 2 methods with dispersion agree on the sign, and span 0.01 eV, or 3% of r²SCAN+rVV10's value. RPBE, without dispersion, has the same sign as r²SCAN+rVV10.", "zero_point_term_to_add_eV": {"r²SCAN+rVV10": 0.01}}, {"quantity": "desorption energy of what leaves", "definition": "The energy of the products apart less that of the path's end. It includes the surface's relaxation afterwards, and no barrier to it was searched for. The path's end may not be the adsorbed product's lowest form.", "eV": {"r²SCAN+rVV10": 4.57, "rev-vdW-DF2": 4.17, "RPBE": 1.96}, "agreement": "The slab's 2 methods with dispersion agree on the sign, and span 0.40 eV, or 9% of r²SCAN+rVV10's value. RPBE, without dispersion, has the same sign as r²SCAN+rVV10.", "zero_point_term_to_add_eV": {"r²SCAN+rVV10": -0.03}}, {"quantity": "reaction energy to the lowest adsorbed product found", "definition": "The energy of the lowest adsorbed product of a separate search, to which no path was calculated, less that of the surface before the step. In it the adatom is on 1 terrace atom, and has Cl at 2.33 Å (on 1 terrace atom), Cl at 2.33 Å (on 1 terrace atom), Cl at 2.33 Å (on 1 terrace atom) and Cl at 2.33 Å (on 1 terrace atom).", "eV": {"r²SCAN+rVV10": -0.22, "rev-vdW-DF2": -0.11, "RPBE": 0.18}, "agreement": "The slab's 2 methods with dispersion agree on the sign, and span 0.11 eV, or 50% of r²SCAN+rVV10's value. RPBE, without dispersion, has the opposite sign to r²SCAN+rVV10."}, {"quantity": "desorption energy from the lowest adsorbed product found", "definition": "The energy of the products apart less that of this adsorbed product. No barrier to it was searched for.", "eV": {"r²SCAN+rVV10": 5.11, "rev-vdW-DF2": 4.59, "RPBE": 2.21}, "agreement": "The slab's 2 methods with dispersion agree on the sign, and span 0.52 eV, or 10% of r²SCAN+rVV10's value. RPBE, without dispersion, has the same sign as r²SCAN+rVV10."}], "rate_constants": {"about": "log₁₀ of rates in s⁻¹ over one saddle at one site, by harmonic transition-state theory. Each takes its method's energies, and r²SCAN+rVV10's quantum vibrations of the atoms that the zero-point terms cover, with those under 50 cm⁻¹ raised to that. The spread is that of the methods with dispersion. It isn't the whole error, since tunnelling, other paths, anharmonic motion and the other atoms' entropy are left out. None is given where a barrier is too low for the theory, or from a molecule that the method binds by under 3kT. They haven't been checked against measurements, and aren't rates of growth or etching.", "tables": [{"of": "From the surface before the step over the saddle. The products lie above this saddle, so the whole step can be far slower.", "rates": [{"celsius": 25, "log10_per_second": {"r²SCAN+rVV10": 5.2, "rev-vdW-DF2": 5.6, "RPBE": 4.1}, "spread_in_decades": 0.4}, {"celsius": 250, "log10_per_second": {"r²SCAN+rVV10": 8.3, "rev-vdW-DF2": 8.6, "RPBE": 7.7}, "spread_in_decades": 0.3}, {"celsius": 600, "log10_per_second": {"r²SCAN+rVV10": 10.0, "rev-vdW-DF2": 10.1, "RPBE": 9.6}, "spread_in_decades": 0.1}]}, {"of": "Backwards from the path's end over the saddle.", "rates": [{"celsius": 25, "log10_per_second": {"r²SCAN+rVV10": 11.2, "rev-vdW-DF2": 11.5, "RPBE": null}, "spread_in_decades": 0.3}, {"celsius": 250, "log10_per_second": {"r²SCAN+rVV10": 12.0, "rev-vdW-DF2": 12.1, "RPBE": null}, "spread_in_decades": 0.1}]}]}, "notes": ["In the surface after the step the other adsorbed Cl atoms are in the lowest arrangement that was relaxed for this record, so the energies to the gas include their rearranging."], "states": {"about": "All of these are r²SCAN+rVV10's, unless a key names another method. An atom's number is its place in the cell, and a bonded neighbour is any atom within about 1.3 times the sum of the covalent radii, which at a saddle can be a mere contact. Energies count from the surface before the step, with any arriving gas far away. An imaginary wavenumber is from DFT's curvature along a direction that the optimiser's model gave, so its size is a lower limit. Atoms' moments are Hirshfeld's. Where a molecule has no bound empty level, its LUMO is a state of its box. A d band's centre is taken from 10 eV below the Fermi level to 5 eV above. The dipole is the whole cell's, and is positive where its positive end is on top.", "in_order": [{"state": "the surface before the step", "is": "a minimum", "energy_eV": 0.0, "lengths_Å": {"Ir65–Cl70": 4.8, "Ir60–Cl70": 2.44}, "bonded_neighbours_Å": {"Ir60": "Cl70 2.44, 9 Ir at 2.66 to 2.74", "Ir65": "Cl66 2.26, Cl68 2.31, Cl67 2.31, Ir49 2.54, Ir53 2.57", "Cl70": "Ir60 2.44, Ir57 2.46"}, "bader_charges_e": {"Ir60": 0.1, "Ir65": 0.6, "Cl70": -0.37}, "work_function_eV": 5.88, "d_band_centres_from_the_fermi_level_eV": {"Ir60": -2.64, "Ir65": -1.88}, "dipole_e_Å": -0.13}, {"state": "the path's start", "is": "a minimum", "energy_eV": 0.05, "lengths_Å": {"Ir65–Cl70": 3.83, "Ir60–Cl70": 3.0}, "other_bonds_since_the_reactants": "Ir56–Cl70 formed"}, {"state": "the saddle", "is": "a saddle", "energy_eV": 0.43, "lengths_Å": {"Ir65–Cl70": 2.74, "Ir60–Cl70": 4.34}, "angles_deg": {"Ir60–Cl70–Ir65": 137}, "imaginary_wavenumber_per_cm": 106, "bonded_neighbours_Å": {"Ir60": "9 Ir at 2.65 to 2.70", "Ir65": "Cl66 2.25, Cl67 2.31, Cl68 2.32, Cl70 2.74, Ir49 2.52, Ir53 2.78", "Cl70": "Ir53 2.35, Ir65 2.74, Ir57 2.74"}, "bader_charges_e": {"Ir60": -0.04, "Ir65": 0.68, "Cl70": -0.36}, "work_function_eV": 5.75, "dipole_e_Å": -0.06, "other_bonds_since_the_reactants": "Ir53–Cl70 formed"}, {"state": "the path's end", "is": "a minimum", "energy_eV": 0.32, "lengths_Å": {"Ir65–Cl70": 2.36, "Ir60–Cl70": 4.74}, "bonded_neighbours_Å": {"Ir60": "9 Ir at 2.65 to 2.69", "Ir65": "Cl66 2.24, Cl67 2.32, Cl68 2.32, Cl70 2.36, Ir49 2.59, Ir53 2.83", "Cl70": "Ir65 2.36, Ir53 2.40"}, "bader_charges_e": {"Ir60": -0.04, "Ir65": 0.75, "Cl70": -0.36}, "work_function_eV": 5.57, "dipole_e_Å": 0.04, "other_bonds_since_the_reactants": "Ir53–Cl70 formed, and Ir57–Cl70 parted"}, {"state": "the surface after the step", "is": "a minimum", "bonded_neighbours_Å": {"Ir60": "Cl72 2.50, 9 Ir at 2.62 to 2.78"}, "bader_charges_e": {"Ir60": 0.06}, "work_function_eV": 5.15, "dipole_e_Å": 0.28}, {"state": "the leaving gas", "is": "a molecule of IrCl₄", "lengths_Å": {"Ir65–Cl70": 2.22}, "bonded_neighbours_Å": {"Ir65": "Cl70 2.22, Cl67 2.22, Cl66 2.22, Cl68 2.22", "Cl70": "Ir65 2.22"}, "bader_charges_e": {"Ir65": 1.22, "Cl70": -0.3}, "moments_muB": {"molecule": 3.0, "Ir65": 1.73, "Cl66": 0.32, "Cl67": 0.32, "Cl68": 0.32}, "homo_lumo_gap_eV": {"r²SCAN+rVV10": 1.35}}]}, "structures": {"about": "Positions in Å of the reacting groups and the atoms that hold them, with the vacuum along +z. The minima and saddles are r²SCAN+rVV10's. The slab is periodic in its plane, so two bonded atoms may be printed a cell apart.", "the path's start": "Ir49 0.00 6.23 12.65; Ir52 1.34 3.88 12.61; Ir53 2.67 6.28 12.64; Ir54 1.35 8.64 12.60; Ir56 4.10 3.94 12.56; Ir57 5.41 6.24 12.59; Ir60 6.81 3.91 12.55; Ir65 1.31 6.15 14.83; Cl66 1.28 6.20 17.08; Cl67 1.32 3.84 14.97; Cl68 1.27 8.46 14.94; Cl70 4.96 5.01 14.63", "the saddle": "Ir49 0.01 6.24 12.63; Ir52 1.35 3.87 12.60; Ir53 2.71 6.25 12.69; Ir54 1.35 8.64 12.61; Ir56 4.10 3.92 12.52; Ir57 5.41 6.24 12.58; Ir60 6.78 3.92 12.56; Ir65 1.06 6.21 14.92; Cl66 -0.39 6.23 16.65; Cl67 1.12 3.90 14.97; Cl68 1.17 8.52 14.97; Cl70 3.79 6.13 14.78", "the path's end": "Ir49 0.00 6.24 12.62; Ir52 1.35 3.88 12.60; Ir53 2.71 6.26 12.70; Ir54 1.34 8.64 12.61; Ir56 4.10 3.94 12.52; Ir57 5.43 6.24 12.54; Ir60 6.78 3.93 12.56; Ir65 1.05 6.20 14.99; Cl66 -0.75 6.15 16.32; Cl67 1.11 3.88 14.98; Cl68 1.10 8.52 14.99; Cl70 3.41 6.21 14.99"}, "run_times": ["search for an adatom's site with the learned potential PET-MAD and D3(BJ), 2 runs (72 atoms): 524 to 728 s each on 16 vCPUs (AMD EPYC, Intel Xeon).", "r²SCAN+rVV10 relaxation, with the learned potential PET-MAD choosing the steps, 10 runs (67 to 72 atoms): 105 to 307 s each on 16 vCPUs (AMD EPYC, Intel Xeon, Intel Xeon 6975P-C).", "r²SCAN+rVV10 single point, with a search for lower electronic states, 13 runs (67 to 72 atoms): 1,080 to 3,270 s each on 16 vCPUs (AMD EPYC, Intel Xeon).", "r²SCAN+rVV10 relaxations of a molecule in the DFT code, from several shapes and spins (5 atoms): 1,867 s on 8 vCPUs (AMD EPYC).", "starts for a second search with the learned potential PET-MAD and D3(BJ), 2 runs (72 atoms): 174 to 191 s each on 8 vCPUs (Intel Xeon).", "searches for saddles and their ends with a learned potential, and not DFT, 7 runs (72 atoms): 22 to 91 s each on one shared H100.", "single points on a second search's paths with the learned potential PET-MAD and D3(BJ), 2 runs (72 atoms): 32 to 33 s each on 4 vCPUs (Intel Xeon).", "search for the step's paths with the learned potential PET-MAD and D3(BJ), 2 runs (72 atoms): 1,377 to 2,029 s each on 16 vCPUs (AMD EPYC, Intel Xeon).", "r²SCAN+rVV10 search for saddles and their ends in the DFT code, with the learned potential PET-MAD choosing the steps (72 atoms): 1,478 s on 16 vCPUs (AMD EPYC).", "relaxations with the learned potential PET-MAD and D3(BJ) (67 atoms): 236 s on 8 vCPUs (Intel Xeon).", "r²SCAN+rVV10 relaxation of a molecule in the DFT code, with the learned potential PET-MAD choosing the steps, 2 runs (5 atoms): 54 to 145 s each on 8 vCPUs (AMD EPYC).", "r²SCAN+rVV10 single point of a molecule in the DFT code, with a search for lower electronic states, 2 runs (5 atoms): 49 to 98 s each on 8 vCPUs (AMD EPYC).", "rev-vdW-DF2 single point of a molecule in the DFT code, with a search for lower electronic states (5 atoms): 65 s on 8 vCPUs (AMD EPYC).", "RPBE single point of a molecule in the DFT code, with a search for lower electronic states (5 atoms): 31 s on 8 vCPUs (AMD EPYC).", "rev-vdW-DF2 single point, with a search for lower electronic states, 2 runs (72 atoms): 330 to 726 s each on 16 vCPUs (AMD EPYC, Intel Xeon).", "RPBE single point, with a search for lower electronic states, 2 runs (72 atoms): 365 to 806 s each on 16 vCPUs (AMD EPYC, Intel Xeon).", "rev-vdW-DF2 single points on 3 structures in the DFT code, with a search for lower electronic states (72 atoms): 3,247 s on 16 vCPUs (AMD EPYC 9755).", "RPBE single points on 3 structures in the DFT code, with a search for lower electronic states (72 atoms): 5,164 s on 16 vCPUs (Intel Xeon).", "r²SCAN+rVV10 force constants by finite differences in the DFT code, 4 runs (67 to 72 atoms): 1,234 to 3,093 s each on 16 vCPUs (AMD EPYC, Intel Xeon).", "r²SCAN+rVV10 force constants by finite differences in the DFT code (5 atoms): 296 s on 8 vCPUs (AMD EPYC).", "search for paths from an adatom's other sides with the learned potential PET-MAD and D3(BJ) (72 atoms): 1,329 s on 16 vCPUs (AMD EPYC).", "relaxations with a learned potential, and not DFT (72 atoms): 1 s on one shared H100."]}